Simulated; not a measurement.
{"formula": "Mg(ClO4)2·4H2O", "space_group": "C2/m", "property": "band gap", "method": {"name": "HSE06, without phonons or spin–orbit coupling, but for the values that name the coupling", "program": "dft", "known_error": "In our tests on crystals of molecules or rare-gas atoms, HSE06's gap was 2 to 4.6 eV narrower than our G₀W₀'s and 3.8 narrower than one measured band gap, though 0.3 above one edge of absorption."}, "structure": {"cell": {"a": 10.872, "b": 7.788, "c": 6.059, "beta": 112.23}, "sites": [["Mg", "2a", 0, 0, 0], ["H", "8j", 0.0483, 0.3303, 0.1342], ["H", "8j", 0.1513, 0.1, 0.7568], ["Cl", "4i", 0.3013, 0, 0.4049], ["O", "4g", 0, 0.2567, 0], ["O", "4i", 0.1268, 0, 0.8252], ["O", "4i", 0.1568, 0, 0.3382], ["O", "4i", 0.3588, 0, 0.6654], ["O", "8j", 0.1587, 0.3483, 0.6836]], "relaxed_in": "r²SCAN+rVV10", "starting_structure": "a measured one from the Crystallography Open Database"}, "values": {"band_gap_eV": 7.64, "gap_type": "direct", "valence_top_at": "Γ", "conduction_bottom_at": "Γ", "least_direct_gap_eV": 7.64, "band_gap_with_spin_orbit_eV": 7.64}, "ground_state": {"method": "r²SCAN+rVV10", "program": "dft", "energy_above_hull_meV_per_atom": 36, "band_gap_eV": 6.26, "magnetic_order": "none"}, "notes_on_the_results": {"notes": ["Spin–orbit coupling doesn't change the gap in r²SCAN on this structure, and so is taken not to change HSE06's.", "The remaining notes are on the crystal's structure and ground state.", "Its volume ends 6% smaller than in the measured structure from which it began. The calculation leaves out thermal and zero-point expansion."]}, "run_times": {"this_property": ["HSE06 single point with band energies (23 atoms, 3×3×3 k-mesh, bands at 6 k-points): 21 s on 16 vCPUs (AMD EPYC).", "r²SCAN single point (23 atoms, 36 k-points): 10 s on 4 vCPUs (AMD EPYC).", "r²SCAN single point (23 atoms, 175 k-points): 6 s on 16 vCPUs (AMD EPYC).", "r²SCAN single point with band energies (23 atoms, 36 k-points, bands at 86 k-points): 8 s on 16 vCPUs (AMD EPYC).", "r²SCAN single point with band energies (23 atoms, 36 k-points, bands at 5 k-points): 10 s on 4 vCPUs (AMD EPYC).", "r²SCAN+SOC single point with band energies (23 atoms, 36 k-points, with a search for the band edges over many further k-points): 10 s on 16 vCPUs (AMD EPYC).", "Together these used 13 vCPU-minutes.", "Of these, the runs added for a study of the band edges with spin–orbit coupling (methods run: r²SCAN, r²SCAN+SOC) used 7.7 vCPU-minutes.", "A calculation may also rest on runs that weren't added for it."]}}